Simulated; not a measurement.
{"formula": "MnGa2S4", "space_group": "I-42m", "property": "altermagnetism and spin splitting", "method": {"name": "r²SCAN", "program": "dft", "known_error": "Its classing of a given order agreed with a second analysis for all 137 antiferromagnets in our tests, so it is as sure as the calculated order and structure."}, "notes": ["These values belong to the calculated collinear order, which may well not be the real one, and another order would have others.", "The remaining notes are on the crystal's structure and ground state.", "r²SCAN can choose the wrong magnetic order, or give one to a crystal that really has none."], "caution": "The crystal's structure or ground state is in some doubt; see the notes after the results.", "values": {"is_altermagnet": false, "largest_spin_moment_within_a_sphere_μB": 4.18}, "structure": {"cell": {"a": 5.189, "c": 11.246}, "sites": [["Mn", "2a", 0, 0, 0], ["Ga", "4d", 0, 0.5, 0.25], ["S", "8i", 0.2371, 0.2371, 0.3722]], "relaxed_in": "r²SCAN", "starting_structure": "a calculated one from the Alexandria database"}, "ground_state": {"method": "r²SCAN", "program": "dft", "energy_above_hull_meV_per_atom": 11, "magnetic_order": "antiferromagnetic"}, "notes_on_the_results": {"notes": ["In the calculated order, spins are opposed in all of the Mn–Mn pairs at 5.19 Å and in half at 6.71 Å. The real crystal's pattern can be another.", "It isn't an altermagnet, since a translation takes one spin's atoms to the other's, which makes the two spins' bands the same at every k-point. None of the orders that were searched is one.", "The remaining notes are on the crystal's structure and ground state.", "The crystal lies 11 meV per atom above another structure of this formula, one from the Materials Project in space group I-4.", "Without a U, the gap in r²SCAN of a compound with moments on an open d shell can be several times too narrow."]}}